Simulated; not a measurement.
{"formula": "Ba3Sr3Au4", "space_group": "Amm2", "property": "plasma frequency and Fermi velocity", "method": {"name": "r²SCAN", "program": "The DFT code and BoltzTraP2 26.3.1", "known_error": "In our tests on 28 metals, its plasma frequencies missed the measured ones by 13% in the median and were mostly too high, most of all in the magnets Fe and FeSn, at 1.7 and 2.6 times the measured."}, "notes": ["BoltzTraP2 interpolated the bands from 1792 irreducible k-points. The sums over the Fermi surface are at 300 K, without spin–orbit coupling. The plasma frequency is Drude's, unscreened. All electrons are taken to have one mean free path λ, which isn't calculated. Correlations that make electrons heavier are left out."], "values": {"plasma_frequency_eV": 2.2, "rms_fermi_velocity_1e5_m_per_s": 3.04, "resistivity_times_mean_free_path_1e-16_ohm_m2": 32.4, "lowest_plasma_frequency_eV": 1.95, "highest_plasma_frequency_eV": 2.42, "resistivity_times_mean_free_path_along_best_axis_1e-16_ohm_m2": 27.9, "resistivity_times_mean_free_path_along_worst_axis_1e-16_ohm_m2": 39.9}, "structure": {"cell": {"a": 4.62, "b": 12.209, "c": 12.419}, "sites": [["Ba", "2a", 0, 0, 0], ["Ba", "4d", 0, 0.158, 0.3478], ["Sr", "2a", 0, 0, 0.6882], ["Sr", "4e", 0.5, 0.2476, 0.5982], ["Au", "2b", 0.5, 0, 0.2029], ["Au", "2b", 0.5, 0, 0.497], ["Au", "4e", 0.5, 0.1339, 0.8423]], "relaxed_in": "r²SCAN", "starting_structure": "a calculated one from the Alexandria database"}, "ground_state": {"method": "r²SCAN", "program": "dft", "energy_above_hull_meV_per_atom": 21, "magnetic_order": "none"}, "notes_on_the_results": {"notes": ["The plasma frequency is 2.42 eV along a, 2.22 along b and 1.95 along c, with a root mean square of 2.20. On their own k-mesh, these sums have 0.70 states per eV and atom at the Fermi level.", "The resistivity times λ is 27.9 × 10⁻¹⁶ Ω m² along a, 31.7 along b and 39.9 along c, with a harmonic mean of 32.4."]}, "run_times": {"this_property": ["r²SCAN single point with band energies, 10 runs (10 atoms, 168 k-points): from 14 s (bands at 47 k-points) to 68 s (bands at 896 k-points) on 16 vCPUs (AMD EPYC), summing to 6.8 min.", "BoltzTraP2, band interpolation and Boltzmann transport, 5 runs (10 atoms): from 2 s (6 bands, 47 irreducible k-points) to 18 s (7 bands, 1,792 irreducible k-points) on 4 vCPUs (AMD EPYC), summing to 30 s.", "Together these used 1.8 vCPU-hours."]}}